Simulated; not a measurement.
{"formula": "K2EuIO6", "space_group": "Fm-3m", "property": "Mössbauer parameters", "of": {"nucleus": "151Eu"}, "method": {"name": "r²SCAN", "program": "dft", "known_error": "In our tests its isomer shifts missed 26 measured ones by 1.3 mm/s on average, of a range of 14."}, "notes": ["The parameters are for atoms at rest. Velocities are for the γ ray of 21.54 keV. The coupling is eQVzz, for the ground level's tabulated quadrupole moment Q of +903 mb (Stone, IAEA, INDC(NDS)-0833, 2021).", "The isomer shift is against EuF₃, from the density at the nucleus by a straight line that is fitted to the measured shifts of 26 sites. It spreads the shifts of Eu(II) about half as widely again as they are measured. For Eu(III) it has held only in oxides and a fluoride. Beside Cl and Br, r²SCAN left that ion partly divalent, and its shift 4 mm/s too low. We haven't compared this nucleus's calculated couplings with measured ones.", "Spin–orbit coupling is left out, which can move the gradients at and beside Eu and I. In our tests it moved some heavy elements' by next to nothing, and Bi's in Bi₂Se₃ by over half.", "The gradients are those of the magnetic state, whose order, uneven filling of the orbitals or slight distortion can give a site a gradient or an asymmetry that the structure's symmetry forbids.", "The line was fitted to shifts from −13.6 to +0.8 mm/s, so one outside that range may be further off.", "The remaining notes are on the crystal's structure and ground state.", "r²SCAN puts Eu's filled 4f levels too high, which narrows the gap of a compound of divalent Eu or closes it, and its volume can be 5% too small. It also binds trivalent Eu too weakly, by about 0.6 eV for each Eu atom beyond its usual error, in our test against measurement.", "Beside the open 4f shell of trivalent Ce, Eu or Yb, the gap in r²SCAN usually opens at the 4f levels, and was 4 to 8 times too narrow in our tests on five oxides.", "r²SCAN can choose the wrong magnetic order, or give one to a crystal that really has none."], "caution": "The crystal's structure or ground state is in some doubt; see the notes after the results.", "values": {"sites": {"Eu": {"isomer_shift_mm_per_s": 1.4, "quadrupole_coupling_mm_per_s": null}}}, "structure": {"cell": {"a": 8.326}, "sites": [["K", "8c", 0.25, 0.25, 0.25], ["Eu", "4a", 0, 0, 0], ["I", "4b", 0.5, 0.5, 0.5], ["O", "24e", 0.2741, 0, 0]], "relaxed_in": "r²SCAN", "starting_structure": "a guess, made by putting other elements into another crystal's structure, and relaxing or resizing it with learned potentials"}, "ground_state": {"method": "r²SCAN", "program": "dft", "energy_above_hull_meV_per_atom": 0, "magnetic_order": "ferromagnetic", "kind_of_order_is_decided_in_this_method": false}, "notes_on_the_results": {"notes": ["At Eu the calculation gives a quadrupole coupling eQVzz of −2.15 mm/s, from Vzz = −1.71 along ⟨111⟩ and η = 0, with Vzz in 10²¹ V/m².", "No quadrupole coupling is given as a value, since the f shell isn't half full, and this calculation can't be relied on for which of its orbitals are filled.", "No hyperfine field is given, since in our tests at Eu and Gd its contact part was 3 to 8 times the whole measured field.", "The structure's symmetry would allow no gradient at Eu, but the calculated crystal lies slightly off that symmetry, by too little to be shown.", "The remaining notes are on the crystal's structure and ground state.", "Its Eu has a moment of about 6 μB, which marks it as trivalent, or nearly so. The real trivalent ion has no moment in its ground state, since its orbital moment, which is left out here, cancels its spin. r²SCAN also puts its one empty majority-spin 4f level at or just above the Fermi level, which closes any real gap or makes it far too narrow.", "The magnetic order is undecided, since the lowest states are too close to rank with confidence."]}, "run_times": {"this_property": ["r²SCAN single point with electric field gradients (10 atoms, 7×7×7 k-mesh, spin-polarised): 50 s on 4 vCPUs (Intel Xeon)."]}}